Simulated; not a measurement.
{"formula": "Ca2YZrAs4", "space_group": "P2/m", "property": "Bader charges", "method": {"name": "r²SCAN, with Bader's analysis of the density", "program": "our DFT code", "known_error": "In our tests on over 100 crystals, our DFT code's and VASP's mean charges of an element differed by 0.01 e in the median, and by about 0.3 e at most, in perchlorates, where our DFT code's match a calculation with all the electrons."}, "notes": ["A Bader charge is not an oxidation state: in a salt it's usually smaller, and in an alloy it also counts how the atoms share the space.", "Our own script averages the atoms' charges, and gives any maximum of the density on a bond between two like atoms of a non-metal or metalloid to those atoms.", "Electrons between the atoms, as in an electride, count as an atom's unless the density has a maximum there."], "structure": {"cell": {"a": 7.049, "b": 4.047, "c": 7.221, "beta": 108.73}, "sites": [["Ca", "1a", 0, 0, 0], ["Ca", "1e", 0.5, 0.5, 0], ["Y", "1f", 0, 0.5, 0.5], ["Zr", "1g", 0.5, 0, 0.5], ["As", "2m", 0.256, 0, 0.7332], ["As", "2n", 0.2679, 0.5, 0.2723]], "relaxed_in": "r²SCAN", "starting_structure": "a calculated one from the Alexandria database"}, "values": {"mean_charges_e": {"Ca": 1.43, "Y": 1.8, "Zr": 1.84, "As": -1.62}, "mean_basin_volumes_Å3": {"Ca": 14.0, "Y": 15.3, "Zr": 14.8, "As": 34.3}}, "ground_state": {"method": "r²SCAN", "program": "our DFT code", "energy_above_hull_meV_per_atom": 58, "magnetic_order": "none"}, "run_times": {"this_property": ["Our DFT code, r²SCAN single point with Bader charges (8 atoms, 420 k-points): 14 s on 16 vCPUs (AMD EPYC)."]}}